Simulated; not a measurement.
{"material": "amorphous SiO₂/largely crystalline HfO₂ with an oxide layer of Pa, at 3.6×10¹⁴ cations/cm²", "family": "thinner and thicker dipole layers between amorphous silica and largely crystalline hafnia", "design": {"dopant": "Pa", "codopant": null, "share": 50, "cations": 4}, "added_cations_1e14_per_cm2": {"Pa": 3.63}, "method": "Learned potentials made this structure. NEP89 quenched the two films, and PET-MAD relaxed them, and then, with every mass set to 25 u, melted the middle of the stack at 5000 K, held it at 3200 K for 4.5 ps, cooled it to 1400 K in 9 ps and then to 100 K, and relaxed it. r²SCAN at 500 eV (PAW, Γ point, dipole correction) then relaxed it for up to 12 steps, towards 0.12 eV/Å. Atoms tagged 0 stayed where the potentials put them, and those tagged 2 moved as one body. The undoped stacks' and crystalline oxides' values were calculated beforehand in the DFT code, with the same PAW files. A threshold shift is the vacuum step of a blank, which is the same stack with a layer of HfO₂, less this stack's. The blank's layer has as many cations as this one. What HSE06 adds to the blank is taken from a blank with eight. No cell was tested for whether bonds still join the silica to the hafnia.", "check_against_measurements": "At this dose the method failed its check. With La, Al and Y, mean shifts from the blank were 0.165 V off, where predicting no shift gives 0.166, though the three came out in the measured order. From the stack with no layer, which wasn't the check's zero, they were 0.05 V off. The measured values were interpolated or scaled from other doses, and the other elements and quantities are unchecked at this one. No measured shift was compared for Pa.", "limits": "There is no silicon channel, gate metal or fixed charge, and the layer was put at the interface by hand. The potentials have no explicit long-range electrostatics. PET-MAD's energies favour large dipoles more than r²SCAN's do, so it probably exaggerates differences between layers. The slab's free faces can set its gap. The melt's height is fixed by an assumed volume for each oxide, which the added thickness mostly repeats.", "note": "This is one small glass. Its step scatters from glass to glass by 0.6 to 1.2 V, depending on the layer, so only the mean of many is a prediction. A state's shares are as the DFT code divides it among the atoms, and another division would give other shares.", "zero_of_the_shifts": "The blank only adds HfO₂ to HfO₂, which should shift nothing, yet its vacuum step lies 0.21 ± 0.05 V from that of the stack with no layer, for an unknown cause. So the zero of these shifts is unsure by about that much, and those from the blank were mostly more negative than the measured ones.", "threshold_shift_of_all_cells_V": {"mean": -0.233, "standard_error": 0.067, "cells": 126, "mean_from_the_stack_with_no_layer": -0.027}, "r2SCAN": {"vacuum_step_hafnia_less_silica_eV": -2.072, "slab_gap_eV": 2.739, "highest_filled_state_shares": {"O": 0.95, "Si": 0.03, "Hf": 0.01, "Pa": 0.01}, "lowest_empty_state_shares": {"O": 0.12, "Si": 0.0, "Hf": 0.02, "Pa": 0.85}, "threshold_shift_V": 1.408, "largest_force_left_eV_per_angstrom": 0.725, "dopants": {"Pa": {"effective_coordination_number": 4.91, "oxygen_bond_angstrom": 2.155, "share_of_its_oxygens_on_Si": 0.36, "share_of_its_oxygens_on_Hf": 0.68}}, "Si_O_Si_bridges": 41, "oxygens_on_one_Si": 14, "O_O_bonds": 0}, "structure_from_the_learned_potentials": {"cell_angstrom": [10.5, 10.5, 28.0], "elements": "O Si Si O Si Si O O O O O O O O Si Si O Si O O Si O Si O O O O O O O O O Si Si Si Si O Si O O O O O O O O O Si Si Si O O Si O Si Si Si O O Si O Si O O O O O O O O Si O O O O Hf O Hf Hf O O Hf O O Hf O O O O O O O O O Hf O O O O Hf Hf O Hf Hf Hf O O Hf O Hf O O Hf Hf Hf O Hf O Hf Hf O Hf O O O O O O O O O O O O Hf O O Hf O O Hf Hf O O O Pa O Pa O O O O O Pa O O O Pa", "tags": "00111101010010011110101010000111100000111001111110000100010111100000100121211221211121122222111212121221122221222221121211111112212111122221121211111111111111", "positions_angstrom": [[3.792, 8.636, 7.614], [7.759, 6.128, 5.881], [9.638, 1.022, 9.41], [2.916, 7.981, 11.09], [10.431, 8.767, 8.827], [2.187, 9.396, 10.849], [2.529, 9.743, 5.685], [4.162, 5.021, 9.784], [0.84, 8.974, 7.488], [9.696, 7.344, 8.902], [9.82, 1.981, 8.016], [0.315, 0.647, 5.996], [0.832, 8.918, 10.138], [5.934, 2.507, 5.59], [5.158, 8.145, 8.355], [7.165, 0.835, 11.444], [7.665, 1.762, 15.176], [3.175, 1.121, 9.042], [3.737, 3.912, 12.034], [5.305, 6.587, 7.973], [9.824, 7.821, 13.299], [7.894, 6.068, 7.492], [4.742, 4.96, 11.288], [7.062, 10.428, 5.544], [8.322, 1.217, 10.366], [6.581, 5.103, 5.432], [7.075, 1.338, 7.742], [5.059, 8.904, 5.307], [7.426, 7.683, 5.472], [5.256, 8.216, 9.968], [2.551, 6.849, 15.394], [5.931, 0.793, 10.38], [7.508, 4.093, 10.45], [0.003, 4.905, 6.019], [1.467, 10.311, 6.769], [2.9, 5.617, 5.814], [6.392, 8.9, 7.612], [5.436, 4.038, 5.898], [1.324, 4.422, 11.019], [4.648, 6.407, 11.963], [0.266, 1.118, 10.565], [0.161, 3.307, 5.866], [8.515, 2.015, 5.693], [6.33, 4.697, 11.386], [2.063, 10.177, 12.234], [10.06, 9.335, 12.817], [2.852, 2.4, 10.0], [7.971, 2.489, 13.77], [6.088, 1.659, 8.988], [7.073, 1.446, 6.124], [10.377, 5.223, 7.618], [4.625, 1.343, 8.322], [3.629, 8.592, 5.978], [8.42, 5.202, 9.704], [6.535, 8.962, 5.973], [9.963, 1.967, 6.396], [4.356, 5.309, 8.237], [2.951, 2.589, 15.356], [9.2, 5.596, 5.298], [2.384, 3.215, 11.321], [3.167, 10.271, 9.904], [4.479, 7.906, 11.377], [9.411, 10.018, 8.81], [1.372, 5.433, 5.346], [4.016, 4.548, 5.226], [2.956, 5.472, 7.439], [5.168, 4.098, 7.513], [2.117, 0.875, 7.843], [8.716, 3.598, 11.396], [3.246, 7.139, 5.406], [9.157, 5.873, 8.471], [1.577, 2.449, 12.499], [4.307, 7.442, 22.773], [0.597, 0.791, 17.814], [0.81, 10.257, 22.728], [4.281, 3.027, 16.91], [4.164, 9.374, 19.013], [0.809, 3.637, 21.239], [4.31, 8.888, 21.251], [7.863, 6.548, 15.953], [6.061, 5.052, 20.757], [2.344, 5.274, 18.65], [0.74, 0.835, 14.841], [0.943, 4.366, 14.4], [4.308, 3.636, 21.241], [5.68, 1.762, 17.2], [2.644, 9.439, 16.852], [6.061, 10.302, 20.767], [0.808, 5.002, 22.714], [7.806, 10.256, 22.728], [7.811, 5.003, 22.714], [2.559, 5.05, 20.758], [7.779, 3.686, 19.084], [2.925, 7.041, 18.016], [2.412, 0.024, 18.614], [7.806, 2.198, 22.769], [10.298, 6.478, 12.49], [7.806, 7.443, 22.772], [7.844, 4.123, 14.003], [6.058, 6.298, 22.344], [7.598, 7.859, 17.425], [4.307, 2.196, 22.772], [0.809, 8.89, 21.254], [0.433, 0.658, 12.633], [2.787, 4.951, 14.943], [2.559, 2.522, 20.956], [9.559, 7.776, 20.962], [7.809, 8.889, 21.252], [9.557, 10.302, 20.772], [6.306, 5.174, 18.691], [6.058, 7.775, 20.961], [2.558, 10.303, 20.769], [9.558, 6.297, 22.344], [9.557, 1.055, 22.353], [2.558, 6.298, 22.344], [0.909, 9.121, 19.122], [9.569, 4.728, 18.517], [0.809, 2.198, 22.768], [9.544, 10.076, 18.661], [6.058, 1.051, 22.35], [7.348, 10.032, 12.376], [6.632, 5.328, 15.066], [0.012, 7.678, 14.793], [2.926, 1.817, 17.862], [0.841, 3.9, 19.149], [6.662, 3.118, 9.479], [7.909, 8.932, 19.142], [9.558, 2.523, 20.958], [4.313, 10.254, 22.725], [4.706, 4.475, 15.209], [4.31, 5.002, 22.714], [6.497, 4.27, 16.888], [2.414, 4.434, 16.846], [9.507, 8.725, 17.095], [4.366, 8.365, 17.386], [9.559, 5.05, 20.756], [6.057, 2.523, 20.957], [7.807, 3.638, 21.239], [2.559, 7.776, 20.961], [4.308, 4.266, 18.773], [7.575, 2.366, 17.082], [2.558, 1.053, 22.351], [6.109, 8.932, 16.352], [0.809, 7.443, 22.773], [8.095, 6.188, 18.587], [10.31, 4.327, 12.556], [9.547, 3.427, 16.964], [1.026, 7.829, 16.564], [0.462, 6.13, 17.876], [5.696, 6.942, 17.987], [8.372, 0.983, 18.104], [8.199, 7.6, 13.433], [6.968, 2.008, 12.576], [6.55, 8.756, 13.925], [4.967, 8.892, 12.551], [9.536, 2.209, 13.366], [5.677, 6.972, 14.399], [1.035, 2.222, 16.189]]}, "structure_after_r2SCAN": {"cell_angstrom": [10.5, 10.5, 28.0], "elements": "O Si Si O Si Si O O O O O O O O Si Si O Si O O Si O Si O O O O O O O O O Si Si Si Si O Si O O O O O O O O O Si Si Si O O Si O Si Si Si O O Si O Si O O O O O O O O Si O O O O Hf O Hf Hf O O Hf O O Hf O O O O O O O O O Hf O O O O Hf Hf O Hf Hf Hf O O Hf O Hf O O Hf Hf Hf O Hf O Hf Hf O Hf O O O O O O O O O O O O Hf O O Hf O O Hf Hf O O O Pa O Pa O O O O O Pa O O O Pa", "tags": "00111101010010011110101010000111100000111001111110000100010111100000100121211221211121122222111212121221122221222221121211111112212111122221121211111111111111", "positions_angstrom": [[3.792, 8.636, 7.614], [7.759, 6.128, 5.881], [9.722, 1.004, 9.378], [3.026, 7.952, 11.146], [10.484, 8.729, 8.842], [2.299, 9.349, 10.815], [2.529, 9.743, 5.685], [4.178, 5.004, 9.802], [0.84, 8.974, 7.488], [9.706, 7.326, 8.943], [9.82, 1.981, 8.016], [0.315, 0.647, 5.996], [0.96, 8.839, 10.105], [5.934, 2.507, 5.59], [5.158, 8.145, 8.355], [7.255, 0.631, 11.287], [7.754, 1.346, 14.88], [3.187, 1.1, 9.023], [3.747, 3.965, 12.076], [5.305, 6.587, 7.973], [10.056, 7.88, 13.307], [7.894, 6.068, 7.492], [4.819, 4.976, 11.276], [7.062, 10.428, 5.544], [8.412, 1.193, 10.322], [6.581, 5.103, 5.432], [7.075, 1.338, 7.742], [5.059, 8.904, 5.307], [7.426, 7.683, 5.472], [5.307, 8.208, 9.975], [2.863, 6.03, 14.944], [6.019, 0.579, 10.25], [7.545, 4.013, 10.439], [0.003, 4.905, 6.019], [1.467, 10.311, 6.769], [2.9, 5.617, 5.814], [6.392, 8.9, 7.612], [5.436, 4.038, 5.898], [1.306, 4.402, 11.062], [4.787, 6.4, 11.979], [0.39, 1.108, 10.495], [0.161, 3.307, 5.866], [8.515, 2.015, 5.693], [6.382, 4.617, 11.416], [2.245, 10.175, 12.178], [10.218, 9.276, 12.538], [2.917, 2.404, 9.983], [8.044, 2.215, 13.554], [6.087, 1.6, 8.97], [7.073, 1.446, 6.124], [10.377, 5.223, 7.618], [4.625, 1.343, 8.322], [3.629, 8.592, 5.978], [8.399, 5.133, 9.659], [6.535, 8.962, 5.973], [9.963, 1.967, 6.396], [4.356, 5.309, 8.237], [3.348, 2.117, 14.926], [9.2, 5.596, 5.298], [2.392, 3.226, 11.26], [3.24, 10.233, 9.845], [4.596, 7.9, 11.412], [9.476, 9.986, 8.846], [1.372, 5.433, 5.346], [4.016, 4.548, 5.226], [2.956, 5.472, 7.439], [5.168, 4.098, 7.513], [2.117, 0.875, 7.843], [8.792, 3.547, 11.353], [3.246, 7.139, 5.406], [9.157, 5.873, 8.471], [1.743, 2.427, 12.505], [4.841, 6.826, 22.365], [1.163, 0.243, 17.666], [1.343, 9.641, 22.32], [4.78, 2.558, 16.53], [4.705, 8.695, 18.676], [1.343, 3.021, 20.83], [4.843, 8.272, 20.843], [8.526, 5.834, 15.671], [6.595, 4.436, 20.349], [2.848, 4.7, 18.248], [0.909, 0.687, 14.691], [1.021, 4.189, 14.284], [4.842, 3.02, 20.833], [6.13, 1.266, 17.068], [3.252, 8.831, 16.457], [6.595, 9.686, 20.359], [1.342, 4.386, 22.306], [8.34, 9.64, 22.32], [8.345, 4.387, 22.306], [3.093, 4.435, 20.35], [8.267, 3.107, 18.678], [3.519, 6.409, 17.52], [2.984, -0.602, 18.243], [8.34, 1.582, 22.361], [9.939, 6.411, 12.606], [8.34, 6.827, 22.364], [7.952, 3.828, 13.815], [6.592, 5.682, 21.936], [8.221, 7.32, 16.962], [4.841, 1.58, 22.364], [1.343, 8.274, 20.846], [0.582, 0.601, 12.546], [3.111, 4.085, 14.322], [3.093, 1.906, 20.548], [10.093, 7.16, 20.554], [8.342, 8.274, 20.844], [10.091, 9.686, 20.364], [6.816, 4.62, 18.306], [6.592, 7.159, 20.553], [3.092, 9.687, 20.361], [10.092, 5.681, 21.936], [10.091, 0.439, 21.945], [3.092, 5.682, 21.936], [1.49, 8.489, 18.695], [10.07, 4.252, 18.148], [1.342, 1.583, 22.36], [10.107, 9.448, 18.246], [6.592, 0.435, 21.942], [7.533, 9.805, 12.168], [6.877, 5.078, 14.946], [0.771, 7.73, 14.381], [3.445, 1.2, 17.402], [1.326, 3.277, 18.723], [6.624, 3.032, 9.551], [8.444, 8.353, 18.73], [10.092, 1.907, 20.55], [4.846, 9.638, 22.317], [5.023, 4.116, 14.935], [4.844, 4.386, 22.306], [6.859, 3.674, 16.536], [2.839, 3.762, 16.514], [10.144, 8.044, 16.774], [4.958, 7.79, 17.001], [10.093, 4.435, 20.348], [6.591, 1.907, 20.549], [8.341, 3.022, 20.831], [3.093, 7.161, 20.553], [4.797, 3.711, 18.386], [8.012, 1.782, 16.832], [3.092, 0.437, 21.943], [6.674, 8.636, 16.226], [1.342, 6.827, 22.364], [8.567, 5.669, 18.281], [10.292, 4.258, 12.623], [9.978, 2.915, 16.645], [1.664, 7.189, 16.128], [1.01, 5.576, 17.555], [6.277, 6.257, 17.258], [8.998, 0.277, 17.392], [8.643, 8.083, 14.12], [6.962, 1.794, 12.411], [6.764, 8.846, 13.927], [5.117, 8.843, 12.625], [9.611, 2.024, 13.18], [6.148, 6.87, 14.328], [1.475, 1.792, 16.193]]}, "run_times": ["melt and quench of 2 cells with the learned potential PET-MAD, 64 runs (158 atoms): 2,570 to 5,644 s each on 4 vCPUs (AMD EPYC, Intel Xeon).", "r²SCAN relaxation, 128 runs (158 atoms): 248 to 4,506 s each on 16 vCPUs (AMD EPYC, Intel Xeon).", "HSE06 single point, 4 runs (158 atoms): 393 to 903 s each on 16 vCPUs (AMD EPYC, Intel Xeon)."]}